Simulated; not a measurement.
{"formula": "Rh3Zn7", "space_group": "C2/m", "property": "electric field gradients and quadrupole couplings", "method": {"name": "r²SCAN", "program": "dft", "known_error": "In our tests on 74 crystals, 83 quadrupole couplings of various elements lay typically 10% from the measured ones, and within 25% four times in five, though small ones can be far off."}, "notes": ["The gradients are for atoms at rest. Vzz is the tensor's principal value of largest size. A coupling is the size of eQVzz/h, for the isotope's tabulated quadrupole moment Q (Stone, IAEA, INDC(NDS)-0833, 2021). A site's number counts its element's sites in the structure's order."], "caution": "Some of these results are doubtful; see the notes after them.", "values": {"sites": {"Rh1": {"Vzz_1e21_V_per_m2": 2.99, "asymmetry": 0.24}, "Rh2": {"Vzz_1e21_V_per_m2": 3.26, "asymmetry": 0.5}, "Zn1": {"Vzz_1e21_V_per_m2": 7.13, "asymmetry": 0.54, "Vzz_axis": "along b", "isotope": "67Zn", "quadrupole_coupling_size_MHz": 21.0, "highest_NQR_line_MHz": 6.0}, "Zn2": {"Vzz_1e21_V_per_m2": -3.44, "asymmetry": 0.13, "Vzz_axis": "at 77° to its shortest bond (to Zn)", "isotope": "67Zn", "quadrupole_coupling_size_MHz": 10.1, "highest_NQR_line_MHz": 3.03}, "Zn3": {"Vzz_1e21_V_per_m2": 4.85, "asymmetry": 0.03, "Vzz_axis": "at 36° to its shortest bond (to Zn)", "isotope": "67Zn", "quadrupole_coupling_size_MHz": 14.3, "highest_NQR_line_MHz": 4.29}, "Zn4": {"Vzz_1e21_V_per_m2": 7.3, "asymmetry": 0.24, "Vzz_axis": "at 43° to its shortest bond (to Zn)", "isotope": "67Zn", "quadrupole_coupling_size_MHz": 21.5, "highest_NQR_line_MHz": 6.39}}}, "structure": {"cell": {"a": 13.651, "b": 3.844, "c": 5.253, "beta": 101.72}, "sites": [["Rh", "2a", 0, 0, 0], ["Rh", "4i", 0.1883, 0, 0.6118], ["Zn", "2c", 0, 0, 0.5], ["Zn", "4i", 0.2042, 0, 0.1212], ["Zn", "4i", 0.3912, 0, 0.6926], ["Zn", "4i", 0.4019, 0, 0.189]], "relaxed_in": "r²SCAN", "starting_structure": "a calculated one from the Alexandria database"}, "ground_state": {"method": "r²SCAN", "program": "dft", "energy_above_hull_meV_per_atom": 14, "magnetic_order": "none"}, "notes_on_the_results": {"notes": ["At Rh1 and Rh2, a coarser mesh of k-points may change the gradient by up to a quarter, or by 0.04 × 10²¹ V/m² where it is small."]}, "run_times": {"this_property": ["r²SCAN single point with electric field gradients, 2 runs (10 atoms): 28 s (1,500 k-points) and 47 s (3,240 k-points) on 16 vCPUs (AMD EPYC)."]}}